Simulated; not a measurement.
{"material": "amorphous SiO₂/largely crystalline HfO₂ with an oxide layer of 50% La and 50% U", "family": "dipole layers between amorphous silica and largely crystalline hafnia", "design": {"dopant": "U", "codopant": "La", "share": 50}, "added_cations_1e14_per_cm2": {"La": 3.63, "U": 3.63}, "method": "Learned potentials made this structure. NEP89 quenched the two films, and PET-MAD relaxed them, and then, with every mass set to 25 u, melted the middle of the stack at 5000 K, held it at 3200 K for 4.5 ps, cooled it to 1400 K in 9 ps and then to 100 K, and relaxed it. r²SCAN at 500 eV (PAW, Γ point, dipole correction) then relaxed it for up to 12 steps, towards 0.12 eV/Å. Atoms tagged 0 stayed where the potentials put them, and those tagged 2 moved as one body. The undoped stacks' and crystalline oxides' values were calculated beforehand in the DFT code, with the same PAW files. A threshold shift is the vacuum step of a blank, which is the same stack with a layer of HfO₂, less this stack's.", "check_against_measurements": "This method missed its check: for six elements, differences between mean shifts were 0.32 V off, where 0.25 was allowed and predicting no change gives 0.44. That supports a large change's direction, and not its size. The other quantities are unchecked. No measured shift was compared for U.", "limits": "There is no silicon channel, gate metal or fixed charge, and the layer was put at the interface by hand. The potentials have no explicit long-range electrostatics. PET-MAD's energies favour large dipoles more than r²SCAN's do, so it probably exaggerates differences between layers. The slab's free faces can set its gap. The melt's height is fixed by an assumed volume for each oxide, which the added thickness mostly repeats.", "note": "This is one small glass. Its step scatters from glass to glass by 0.6 to 1.2 V, depending on the layer, so only the mean of many is a prediction. A state's shares are as the DFT code divides it among the atoms, and another division would give other shares.", "zero_of_the_shifts": "The blank only adds HfO₂ to HfO₂, which should shift nothing, yet its vacuum step lies 0.26 ± 0.05 V from that of the stack with no layer, for an unknown cause. So the zero of these shifts is unsure by about that much, and those from the blank were mostly more negative than the measured ones.", "threshold_shift_of_all_cells_V": {"mean": -0.339, "standard_error": 0.064, "cells": 125, "mean_from_the_stack_with_no_layer": -0.081}, "r2SCAN": {"vacuum_step_hafnia_less_silica_eV": -1.467, "slab_gap_eV": 1.306, "highest_filled_state_shares": {"Si": 0.01, "O": 0.77, "Hf": 0.01, "U": 0.19, "La": 0.01}, "lowest_empty_state_shares": {"Si": 0.0, "O": 0.1, "Hf": 0.01, "U": 0.89, "La": 0.0}, "threshold_shift_V": -0.385, "largest_force_left_eV_per_angstrom": 0.148, "dopants": {"La": {"effective_coordination_number": 5.61, "oxygen_bond_angstrom": 2.42, "share_of_its_oxygens_on_Si": 0.5, "share_of_its_oxygens_on_Hf": 0.25}, "U": {"effective_coordination_number": 4.28, "oxygen_bond_angstrom": 1.996, "share_of_its_oxygens_on_Si": 0.2, "share_of_its_oxygens_on_Hf": 0.6}}, "Si_O_Si_bridges": 40, "oxygens_on_one_Si": 16, "O_O_bonds": 0}, "structure_from_the_learned_potentials": {"cell_angstrom": [10.5, 10.5, 30.0], "elements": "Si Si Si O O O O O Si O O O O O O O O O Si O Si O O O Si O O O O O Si O Si O O Si Si O Si Si Si O O O Si O O O Si O O Si O Si Si O O O O O O O O Si O O O Si Si O Si Si Hf O O Hf Hf O Hf O O O O O O Hf O Hf O Hf Hf O O Hf Hf O O O O Hf O O Hf O O O O Hf Hf Hf O Hf O O O O O Hf O O O O O Hf O Hf Hf O Hf O O O Hf O Hf O O O O O Hf O O O O O U O O O O O O O O O O La La O U O O La U U La O O O", "tags": "10100011001001011011010010101011010110001111011001101101000110010101100012212221222112122222121212221112112111221111212111212122111122222121112111111111111111111111111111", "positions_angstrom": [[6.021, 9.374, 10.743], [5.356, 6.507, 5.933], [5.531, 1.591, 9.26], [4.18, 5.397, 5.772], [1.628, 4.806, 5.701], [1.114, 8.47, 7.867], [4.775, 2.376, 10.46], [6.51, 9.974, 14.15], [8.049, 5.33, 6.145], [6.78, 2.412, 8.598], [7.546, 8.803, 16.927], [6.089, 2.103, 6.081], [2.906, 4.525, 7.996], [2.801, 3.115, 12.099], [0.042, 10.028, 6.069], [9.8, 10.058, 12.675], [7.524, 2.541, 11.255], [6.75, 5.894, 5.34], [2.845, 5.605, 9.257], [7.5, 9.078, 11.212], [1.043, 8.726, 6.275], [5.55, 8.063, 9.813], [2.514, 9.02, 5.716], [9.442, 9.755, 8.401], [0.703, 2.019, 9.444], [4.476, 9.098, 7.619], [7.748, 7.173, 13.864], [7.927, 3.803, 6.653], [3.848, 9.944, 14.201], [8.487, 1.21, 6.85], [0.858, 5.924, 11.728], [5.001, 9.432, 11.987], [0.017, 8.71, 9.025], [10.14, 6.884, 11.945], [3.513, 2.834, 6.059], [2.257, 9.997, 14.021], [0.483, 10.283, 11.651], [0.571, 7.324, 5.615], [4.574, 1.642, 6.432], [4.758, 7.742, 8.453], [3.354, 3.16, 10.618], [10.086, 3.178, 9.509], [5.983, 0.168, 9.798], [10.139, 9.296, 16.716], [0.358, 5.767, 6.054], [2.234, 2.486, 9.618], [5.164, 7.63, 13.958], [5.62, 6.753, 7.516], [9.351, 6.058, 8.579], [1.587, 6.026, 10.25], [8.745, 5.209, 9.826], [4.083, 9.208, 6.038], [3.746, 4.72, 10.273], [1.299, 6.978, 14.529], [9.804, 0.37, 7.272], [9.602, 7.448, 9.33], [4.896, 7.964, 5.314], [0.142, 5.61, 7.674], [4.504, 1.344, 8.037], [0.243, 1.212, 10.812], [10.283, 6.885, 14.974], [0.369, 1.413, 7.977], [4.37, 0.25, 5.615], [2.869, 6.682, 17.124], [9.456, 5.36, 5.318], [1.717, 8.493, 14.308], [3.315, 7.041, 8.62], [5.192, 9.25, 13.618], [6.27, 6.433, 13.854], [8.207, 6.273, 7.465], [3.06, 4.377, 6.373], [7.349, 2.369, 7.062], [0.357, 0.779, 16.673], [9.923, 5.132, 24.63], [6.426, 7.939, 24.685], [8.078, 0.956, 20.209], [1.176, 9.09, 24.254], [9.925, 10.382, 24.631], [8.173, 3.839, 24.259], [4.699, 7.867, 19.598], [1.175, 7.62, 22.864], [1.173, 5.096, 22.672], [2.923, 5.132, 24.625], [3.063, 1.204, 21.055], [6.304, 4.992, 19.31], [2.925, 1.256, 23.155], [8.465, 3.854, 17.036], [8.176, 9.089, 24.258], [6.421, 2.689, 24.686], [6.424, 1.253, 23.161], [1.174, 3.84, 24.253], [8.172, 2.368, 22.872], [8.512, 3.931, 13.169], [2.925, 6.506, 23.156], [2.163, 3.559, 18.171], [4.683, 10.345, 22.673], [6.236, 0.985, 21.146], [2.925, 7.942, 24.681], [4.68, 5.096, 22.674], [4.675, 3.84, 24.256], [9.955, 1.088, 21.028], [0.699, 2.638, 17.273], [3.287, 9.299, 18.256], [8.175, 7.619, 22.869], [4.096, 3.876, 20.326], [6.488, 6.709, 21.091], [8.174, 5.093, 22.675], [1.174, 7.298, 20.03], [4.264, 1.793, 16.204], [1.327, 0.434, 20.346], [4.677, 7.62, 22.867], [9.922, 1.254, 23.158], [4.637, 10.381, 19.455], [2.219, 9.041, 20.273], [4.08, 2.237, 14.259], [10.19, 8.768, 19.679], [8.174, 10.344, 22.676], [7.804, 2.095, 17.133], [6.424, 5.13, 24.633], [3.837, 2.318, 18.264], [0.797, 3.415, 14.418], [9.043, 3.836, 20.29], [1.173, 10.345, 22.671], [8.099, 5.623, 20.23], [9.928, 7.941, 24.682], [5.556, 9.28, 20.769], [4.678, 9.09, 24.256], [1.172, 2.369, 22.864], [0.416, 4.094, 20.785], [6.185, 2.218, 15.999], [1.152, 5.127, 19.306], [3.41, 5.421, 18.017], [6.426, 6.503, 23.159], [4.675, 2.37, 22.866], [9.924, 6.505, 23.157], [6.425, 10.38, 24.634], [2.926, 10.382, 24.624], [9.052, 1.147, 15.82], [2.922, 2.692, 24.68], [6.221, 5.626, 12.419], [4.75, 1.945, 19.972], [1.35, 2.603, 19.868], [9.925, 2.691, 24.683], [7.382, 9.515, 19.976], [2.969, 3.421, 16.234], [0.68, 9.235, 10.395], [9.166, 3.393, 11.348], [1.57, 0.494, 15.109], [6.465, 5.218, 14.931], [1.563, 0.132, 18.359], [2.876, 6.433, 20.979], [10.044, 6.271, 21.024], [8.596, 6.715, 18.687], [2.201, 6.192, 15.699], [6.754, 2.026, 18.997], [3.878, 0.016, 16.87], [0.373, 4.337, 11.776], [8.83, 5.131, 15.27], [6.005, 3.359, 13.396], [1.885, 10.383, 12.479], [2.543, 3.854, 14.129], [1.723, 6.07, 13.162], [4.096, 4.78, 13.846], [8.666, 9.337, 14.518], [8.832, 8.787, 18.238], [4.654, 5.766, 20.027], [7.956, 6.932, 11.375], [8.94, 0.646, 18.414], [1.783, 7.503, 18.111], [3.923, 7.858, 16.962]]}, "structure_after_r2SCAN": {"cell_angstrom": [10.5, 10.5, 30.0], "elements": "Si Si Si O O O O O Si O O O O O O O O O Si O Si O O O Si O O O O O Si O Si O O Si Si O Si Si Si O O O Si O O O Si O O Si O Si Si O O O O O O O O Si O O O Si Si O Si Si Hf O O Hf Hf O Hf O O O O O O Hf O Hf O Hf Hf O O Hf Hf O O O O Hf O O Hf O O O O Hf Hf Hf O Hf O O O O O Hf O O O O O Hf O Hf Hf O Hf O O O Hf O Hf O O O O O Hf O O O O O U O O O O O O O O O O La La O U O O La U U La O O O", "tags": "10100011001001011011010010101011010110001111011001101101000110010101100012212221222112122222121212221112112111221111212111212122111122222121112111111111111111111111111111", "positions_angstrom": [[6.173, 9.311, 10.657], [5.356, 6.507, 5.933], [5.549, 1.564, 9.255], [4.18, 5.397, 5.772], [1.628, 4.806, 5.701], [1.114, 8.47, 7.867], [4.828, 2.334, 10.511], [6.82, 9.701, 14.148], [8.049, 5.33, 6.145], [6.78, 2.412, 8.598], [7.967, 8.612, 16.916], [6.089, 2.103, 6.081], [2.906, 4.525, 7.996], [2.581, 3.14, 11.92], [0.042, 10.028, 6.069], [9.968, 10.119, 12.663], [7.698, 2.437, 11.109], [6.75, 5.894, 5.34], [2.894, 5.59, 9.251], [7.69, 9.023, 10.998], [1.043, 8.726, 6.275], [5.574, 8.035, 9.791], [2.514, 9.02, 5.716], [9.442, 9.755, 8.401], [0.855, 2.005, 9.401], [4.476, 9.098, 7.619], [8.035, 6.947, 13.883], [7.927, 3.803, 6.653], [4.148, 9.824, 14.139], [8.487, 1.21, 6.85], [0.988, 6.072, 11.751], [5.27, 9.33, 11.986], [0.017, 8.71, 9.025], [10.474, 7.248, 11.998], [3.513, 2.834, 6.059], [2.54, 9.886, 13.954], [0.639, 10.283, 11.624], [0.571, 7.324, 5.615], [4.574, 1.642, 6.432], [4.758, 7.742, 8.453], [3.396, 3.13, 10.548], [10.41, 3.308, 9.574], [6.027, 0.143, 9.777], [10.541, 9.058, 16.639], [0.358, 5.767, 6.054], [2.415, 2.37, 9.468], [5.437, 7.416, 13.857], [5.62, 6.753, 7.516], [9.351, 6.058, 8.579], [1.647, 5.963, 10.258], [8.783, 5.17, 9.82], [4.083, 9.208, 6.038], [3.832, 4.68, 10.22], [1.612, 6.859, 14.499], [9.804, 0.37, 7.272], [9.649, 7.425, 9.35], [4.896, 7.964, 5.314], [0.142, 5.61, 7.674], [4.504, 1.344, 8.037], [0.411, 1.24, 10.804], [10.615, 6.691, 14.983], [0.369, 1.413, 7.977], [4.37, 0.25, 5.615], [3.334, 6.371, 16.966], [9.456, 5.36, 5.318], [1.983, 8.406, 14.334], [3.315, 7.041, 8.62], [5.488, 9.046, 13.581], [6.551, 6.208, 13.805], [8.207, 6.273, 7.465], [3.06, 4.377, 6.373], [7.349, 2.369, 7.062], [0.671, 0.608, 16.632], [10.474, 4.681, 24.407], [6.977, 7.488, 24.462], [8.647, 1.059, 19.952], [1.727, 8.639, 24.032], [10.476, 9.931, 24.408], [8.724, 3.388, 24.036], [5.351, 7.471, 19.508], [1.726, 7.169, 22.641], [1.724, 4.644, 22.449], [3.474, 4.681, 24.403], [3.613, 0.785, 20.83], [6.778, 4.636, 18.989], [3.476, 0.805, 22.933], [8.696, 3.486, 16.817], [8.728, 8.638, 24.036], [6.972, 2.238, 24.463], [6.975, 0.802, 22.938], [1.725, 3.389, 24.031], [8.723, 1.917, 22.65], [8.645, 3.488, 13.204], [3.476, 6.055, 22.933], [2.676, 3.242, 18.006], [5.234, 9.894, 22.45], [6.792, 0.718, 20.891], [3.476, 7.491, 24.458], [5.231, 4.645, 22.451], [5.226, 3.389, 24.033], [10.492, 0.728, 20.819], [1.093, 2.421, 17.206], [3.752, 8.98, 18.058], [8.726, 7.168, 22.647], [4.598, 3.533, 20.021], [7.101, 6.15, 20.867], [8.725, 4.642, 22.453], [1.672, 6.912, 19.859], [4.444, 1.4, 15.824], [1.841, 0.029, 20.17], [5.228, 7.169, 22.645], [10.473, 0.803, 22.936], [5.186, 10.013, 19.192], [2.764, 8.648, 20.064], [4.194, 2.058, 13.908], [10.718, 8.414, 19.582], [8.725, 9.892, 22.453], [8.011, 1.749, 16.795], [6.975, 4.679, 24.41], [4.25, 1.906, 17.983], [0.975, 3.502, 14.425], [9.457, 3.226, 20.042], [1.724, 9.894, 22.449], [8.609, 5.168, 19.922], [10.479, 7.49, 24.459], [6.163, 9.055, 20.539], [5.229, 8.639, 24.034], [1.723, 1.918, 22.642], [0.891, 3.633, 20.598], [6.365, 1.894, 15.658], [1.628, 4.737, 19.176], [3.866, 5.092, 17.825], [6.977, 6.052, 22.937], [5.226, 1.919, 22.644], [10.475, 6.054, 22.935], [6.976, 9.929, 24.412], [3.477, 9.931, 24.402], [9.412, 0.852, 15.631], [3.474, 2.241, 24.457], [6.594, 5.461, 12.337], [5.221, 1.587, 19.661], [1.907, 2.235, 19.719], [10.476, 2.24, 24.46], [7.959, 9.326, 19.763], [3.314, 3.151, 16.028], [0.756, 9.277, 10.334], [9.294, 3.334, 11.316], [2.015, 0.434, 15.094], [6.7, 4.985, 14.861], [2.0, -0.193, 18.188], [3.418, 6.052, 20.751], [10.512, 5.786, 20.801], [9.08, 6.396, 18.502], [2.603, 6.0, 15.54], [7.118, 1.759, 18.692], [4.299, -0.341, 16.684], [0.136, 4.668, 11.957], [9.152, 4.888, 15.141], [6.213, 3.138, 13.254], [2.069, 10.262, 12.438], [2.755, 3.749, 13.997], [1.994, 6.043, 13.08], [4.346, 4.595, 13.578], [9.022, 9.113, 14.479], [9.305, 8.546, 18.181], [5.198, 5.426, 19.81], [8.245, 6.939, 11.418], [9.437, 0.509, 18.209], [2.23, 7.15, 17.946], [4.427, 7.509, 16.846]]}, "run_times": ["melt and quench of 2 cells with the learned potential PET-MAD, 64 runs (170 atoms): 2,102 to 7,234 s each on 4 vCPUs (AMD EPYC, Intel Xeon).", "r²SCAN relaxation, 128 runs (170 atoms): 391 to 4,549 s each on 16 vCPUs (AMD EPYC, Intel Xeon).", "HSE06 single point, 4 runs (170 atoms): 601 to 2,364 s each on 16 vCPUs (AMD EPYC, Intel Xeon)."]}